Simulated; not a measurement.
{"formula": "VCoSi", "space_group": "Pnma", "property": "pair of antisites", "of": {"defect": "Co and V on each other's sites", "charge": 0}, "method": {"name": "r²SCAN supercell, relaxed in a fixed cell", "program": "dft", "known_error": "It wasn't checked against measurement; in our tests larger cells changed it by up to 0.52 eV, and may change it by more where the two atoms aren't neighbours or leave their sites."}, "notes": ["Two nearby atoms of unlike elements, from among Co, Si and V, were exchanged in an antiferromagnetic supercell of 96 atoms that repeats every 11.5 Å, and all atoms were relaxed in the fixed cell.", "Only the neutral defect was calculated, though in a crystal with a gap a charged one may cost less.", "The remaining notes are on the crystal's structure and ground state.", "r²SCAN can choose the wrong magnetic order, or give one to a crystal that really has none."], "caution": "The crystal's structure or ground state is in some doubt; see the notes after the results.", "values": {"energy_to_exchange_two_nearby_atoms_eV": 2.14}, "structure": {"cell": {"a": 5.911, "b": 3.584, "c": 6.75}, "sites": [["V", "4c", 0.022, 0.25, 0.184], ["Co", "4c", 0.143, 0.25, 0.5623], ["Si", "4c", 0.2673, 0.25, 0.8811]], "relaxed_in": "r²SCAN", "starting_structure": "a measured one from the Crystallography Open Database"}, "ground_state": {"method": "r²SCAN", "program": "dft", "energy_above_hull_meV_per_atom": 0, "magnetic_order": "antiferromagnetic"}, "notes_on_the_results": {"notes": ["The cheapest pair is Co–V (2.65 Å), whose exchange takes 2.14 eV.", "The mean distance to the atoms that were nearest to each site goes from 2.25 to 2.38 Å with V on Co's site (4 Si) and from 2.64 to 2.61 Å with Co on V's site (1 V, 5 Co and 5 Si, which end at 2.37 to 2.80 Å).", "The exchanged atoms' moments: V +0.9 μB, against +1.1 on its own site; Co +1.0 μB, against −0.1 on its own site. Each is counted in a sphere whose size follows the atom's shortest bond, so part of a change can come from that. It has a net moment of 2.05 μB. The crystal's gap in r²SCAN is 0.12 eV, and the swap leaves no level deep in it, and no free electrons or holes.", "A learned potential (PET-OMat) gave DFT its first guesses, and found no other low minimum by pushing the atoms around this pair, leaving aside any in which it goes back. Also relaxed: Co–V (2.66 Å), 0.23 eV higher; Co–V (2.79 Å), 0.31 eV higher; Co–Si (2.27 Å), 0.73 eV higher; Co–Si (2.23 Å), 0.81 eV higher. Further pairs were relaxed only with that potential, which puts Co–Si (2.25 Å), Si–V (2.51 Å) and Si–V (2.56 Å) higher, though it can misrank them.", "The remaining notes are on the crystal's structure and ground state.", "Calculated moments can open a gap as narrow as this crystal's in one that is really a metal, as r²SCAN's do in TaSe₂, though a real gap may also be wider."]}, "run_times": {"this_property": ["The learned potential PET-OMat, relaxations of a supercell with an antisite pair (96 atoms, 8 defect positions): 51 s on 16 vCPUs (AMD EPYC).", "r²SCAN relaxation in a fixed cell, 7 runs (96 atoms, 2×2×2 k-mesh, spin-polarised): from 2.0 min to 3.5 min (both of those: 5 steps) on 16 vCPUs (AMD EPYC), summing to 20 min.", "r²SCAN single point, 15 runs (spin-polarised): from 20 s (12 atoms, 360 k-points) to 5.0 min (96 atoms, 45 k-points) on 16 vCPUs, summing to 29 min.", "r²SCAN single point (12 atoms, 64 k-points, spin-polarised): 16 s on 4 vCPUs (AMD EPYC).", "Together these used 13 vCPU-hours.", "Its runs, timed or not, include those on the perfect crystal."]}}